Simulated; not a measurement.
{"formula": "Ti4WC4N", "space_group": "R-3m", "property": "relaxed structure and formation energy", "method": {"name": "r²SCAN", "program": "dft", "known_error": "On alloys and other crystals with few anions or none in our tests, it missed measured formation enthalpies by 0.05 eV per atom and volumes by 1.5% on average. Its competing phases and elements may have used any of our builds. Put on one zero, their energies agreed within 0.13 meV per atom in nine of ten, but about one magnetic run in fifty ended in another state."}, "notes": ["A learned potential took the relaxation's first steps, and DFT finished it. No distortion of lower symmetry was looked for, except any that an order of spins or orbitals brings, so the crystal may be unstable against one.", "The values with spin–orbit coupling rest on a further run, with no atom moved. All the others leave it out.", "The hull is built from a list of measured and predicted phases of these elements, in the same method. Most of those were relaxed by a learned potential and then loosely by DFT, which in a few left the potential's cell as it was.", "In our tests the cohesive energies of 22 transition metals missed by 0.4 eV per atom on average, and a compound carries its elements' errors in proportion.", "The states at the Fermi level are averaged over about 0.1 eV.", "A label such as Ti1 counts that element's sites, in the structure's order.", "Our list of phases has no other structure of this formula, so none was compared."], "values": {"formation_energy_eV_per_atom": -0.999, "energy_above_hull_meV_per_atom": 51, "cohesive_energy_eV_per_atom": 7.19, "band_gap_eV": 0.0, "states_at_fermi_level_per_eV_per_atom": 0.33, "unenhanced_sommerfeld_coefficient_mJ_per_K2_per_mol_of_atoms": 0.77, "density_g_per_cm3": 7.24, "volume_Å3_per_atom": 10.03, "magnetic_order": "none", "formation_energy_with_spin_orbit_eV_per_atom": -0.992, "band_gap_with_spin_orbit_eV": 0.0, "states_at_fermi_level_with_spin_orbit_per_eV_per_atom": 0.33, "dimensions_of_bonding": 3, "is_polar": false, "nearest_neighbours_Å": {"Ti–C": 2.14, "Ti–N": 2.16, "W–C": 2.16}, "neighbours": {"Ti1": "3 C at 2.14 Å, 3 N at 2.16 Å and 12 Ti (3 at 3.03 and 9 at 3.05 Å) [TiC₃N₃ octahedron]", "Ti2": "6 C (3 at 2.16 and 3 at 2.17 Å), 9 Ti (3 at 3.03 and 6 at 3.05 Å) and 3 W at 3.08 Å [TiC₆ octahedron]", "W": "6 C at 2.16 Å, 6 W at 3.05 Å and 6 Ti at 3.08 Å [WC₆ octahedron]", "C1": "6 Ti (3 at 2.14 and 3 at 2.16 Å)", "C2": "3 W at 2.16 Å and 3 Ti at 2.17 Å", "N": "6 Ti at 2.16 Å"}, "lowest_mixture_of_other_formulas": [{"formula": "Ti3C2N", "space_group": "Immm", "share_of_atoms": 0.6, "formation_energy_eV_per_atom": -1.342, "structure_is_from": "Alexandria"}, {"formula": "TiWC2", "space_group": "P6_3/mmc", "share_of_atoms": 0.4, "formation_energy_eV_per_atom": -0.61, "structure_is_from": "our own calculations"}], "energy_above_that_mixture_meV_per_atom": 51}, "structure": {"cell": {"a": 3.046, "c": 37.425}, "sites": [["Ti", "6c", 0, 0, 0.2], ["Ti", "6c", 0, 0, 0.4007], ["W", "3a", 0, 0, 0], ["C", "6c", 0, 0, 0.1009], ["C", "6c", 0, 0, 0.2997], ["N", "3b", 0, 0, 0.5]], "relaxed_in": "r²SCAN", "before_relaxation": {"source": "a calculated one, made by putting other elements into a structure from the Materials Project or the Crystallography Open Database and relaxing it with the learned potential PET-OMat", "space_group": "R-3m", "cell": {"a": 3.057, "c": 37.567}, "sites": [["Ti", "6c", 0, 0, 0.1999], ["Ti", "6c", 0, 0, 0.4007], ["W", "3a", 0, 0, 0], ["C", "6c", 0, 0, 0.1008], ["C", "6c", 0, 0, 0.2997], ["N", "3b", 0, 0, 0.5]]}}, "notes_on_the_results": {"notes": ["Through its 3 C and 3 N, Ti1 shares edges with 12 Ti, and corners with 6 Ti (Ti–C/N–Ti 179 to 180°). Through its 6 C, Ti2 shares edges with 9 Ti and 3 W, and corners with 3 Ti (Ti–C–Ti 179°) and 3 W. Through its 6 C, W shares edges with 6 Ti and 6 W, and corners with 6 Ti.", "The formation energy is relative to ω-Ti (lower in r²SCAN than its usual form), bcc W, graphite and N₂ molecules.", "No lower state came from starting with parallel spins."]}, "run_times": {"relaxation_and_ground_state": ["The learned potential PET-MAD, first guess at the structure, which DFT may not use (10 atoms): 13 s on 4 vCPUs (AMD EPYC).", "r²SCAN single point, 2 runs (10 atoms): 4 s (361 k-points, light settings) and 6 s (121 k-points, spin-polarised) on 4 vCPUs (AMD EPYC 9R45).", "r²SCAN single point, 2 runs (10 atoms, 361 k-points, spin-polarised, light settings): 3 s each on one H100 GPU.", "r²SCAN single point (10 atoms, 1,024 k-points): 4 s on 16 vCPUs (AMD EPYC).", "r²SCAN relaxation (10 atoms, 400 k-points, 5 steps): 5 s on 16 vCPUs (AMD EPYC).", "r²SCAN relaxation (10 atoms, 1,024 k-points, 5 steps): 30 s on 4 vCPUs (AMD EPYC).", "r²SCAN single point with band energies (10 atoms, 578 k-points, bands at 228 k-points): 5 s on 16 vCPUs (AMD EPYC).", "r²SCAN single point with density of states (10 atoms, 200 k-points, 1,600-point k-mesh for the density of states): 26 s on 4 vCPUs (Intel Xeon Platinum 8259CL).", "r²SCAN+SOC single point with density of states (10 atoms, 200 k-points, 1,600-point k-mesh for the density of states): 4 s on one H100 GPU.", "Together these used 9.0 vCPU-minutes and 9 s of an H100."]}}